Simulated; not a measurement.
{"formula": "K4BaBr6", "space_group": "Cmcm", "property": "effective masses", "method": {"name": "r²SCAN+rVV10 without spin–orbit coupling or phonons, as the bare bands' conductivity masses, averaged over each edge's carriers at 300 K", "program": "The DFT code and BoltzTraP2 26.3.1", "known_error": "In our tests against HSE06 with spin–orbit coupling, r²SCAN's mean masses were 8% off for the electrons of 12 semiconductors and 13% off for the holes of nine, which were mostly too light."}, "notes": ["A carrier's mass is the harmonic mean over directions.", "The distance to the next band is the least at one k-point, among the states within 0.1 eV of the edge.", "The remaining notes are on the crystal's structure and ground state.", "The gap of a halide in r²SCAN+rVV10 is typically 25 to 35% too narrow, by our tests."], "structure": {"cell": {"a": 4.545, "b": 15.218, "c": 22.602}, "sites": [["K", "8f", 0, 0.0876, 0.1299], ["K", "8f", 0, 0.3577, 0.0388], ["Ba", "4c", 0, 0.8373, 0.25], ["Br", "4a", 0, 0, 0], ["Br", "4c", 0, 0.1906, 0.25], ["Br", "8f", 0, 0.2683, 0.5956], ["Br", "8f", 0, 0.4416, 0.1682]], "relaxed_in": "r²SCAN+rVV10", "starting_structure": "a calculated one from the Alexandria database"}, "values": {"electron_mass_mₑ": 0.61, "electron_masses_by_direction_mₑ": {"along a": 0.44, "along c": 0.74, "along b": 0.79}, "electron_density_of_states_mass_mₑ": 0.63, "effective_density_of_conduction_states_at_300_K_per_cm3": 1.3e+19, "conduction_bottom_at": "Γ", "distance_to_the_next_conduction_band_eV": 0.0, "hole_mass_mₑ": 2.7, "hole_masses_by_direction_mₑ": {"along c": 1.2, "along b": 6.8, "along a": 7.5}, "hole_density_of_states_mass_mₑ": 3.2, "effective_density_of_valence_states_at_300_K_per_cm3": 1.5e+20, "valence_top_at": "Γ", "distance_to_the_next_valence_band_eV": 0.0}, "ground_state": {"method": "r²SCAN+rVV10", "program": "dft", "energy_above_hull_meV_per_atom": 30, "magnetic_order": "none"}, "run_times": {"this_property": ["r²SCAN+rVV10 single point with band energies, 6 runs (22 atoms, 15 k-points): from 24 s (bands at 28 k-points) to 2.6 min (bands at 320 k-points) on 16 vCPUs, summing to 8.0 min.", "BoltzTraP2, band interpolation and Boltzmann transport (22 atoms, 17 bands, 320 irreducible k-points): 19 s on 4 vCPUs (AMD EPYC).", "Together these used 2.1 vCPU-hours."]}}